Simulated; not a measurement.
{"formula": "Y6Ir2O", "space_group": "P2_1/c", "property": "Bader charges", "method": {"name": "r²SCAN, with Bader's analysis of the density", "program": "our DFT code", "known_error": "In our tests on over 100 crystals, our DFT code's and VASP's mean charges of an element differed by 0.01 e in the median, and by about 0.3 e at most, in perchlorates, where our DFT code's match a calculation with all the electrons."}, "notes": ["Sites are numbered by element in the order of the structure's list, and are given only where an element's atoms differ by 0.05 e or more.", "A Bader charge is not an oxidation state: in a salt it's usually smaller, and in an alloy it also counts how the atoms share the space.", "Our own script averages the atoms' charges, and gives any maximum of the density on a bond between two like atoms of a non-metal or metalloid to those atoms.", "Electrons between the atoms, as in an electride, count as an atom's unless the density has a maximum there.", "The values leave out spin–orbit coupling."], "caution": "The crystal's structure or ground state is in some doubt; see the notes after the results.", "values": {"mean_charges_e": {"Y": 1.34, "Ir": -3.24, "O": -1.55}, "charges_of_unlike_sites_e": {"Y1": 1.41, "Y2": 1.14, "Y3": 1.46}, "mean_basin_volumes_Å3": {"Y": 19.5, "Ir": 40.7, "O": 14.1}}, "structure": {"cell": {"a": 6.406, "b": 7.088, "c": 11.202, "beta": 123.46}, "sites": [["Y", "4e", 0.1252, 0.0385, 0.2447], ["Y", "4e", 0.2386, 0.6832, 0.0627], ["Y", "4e", 0.372, 0.172, 0.0596], ["Ir", "4e", 0.2936, 0.104, 0.7548], ["O", "2a", 0, 0, 0]], "relaxed_in": "r²SCAN", "starting_structure": "a calculated one from the Alexandria database"}, "ground_state": {"method": "r²SCAN", "program": "our DFT code", "energy_above_hull_meV_per_atom": 28, "magnetic_order": "ferromagnetic", "kind_of_order_is_decided_in_this_method": false}, "notes_on_the_results": {"notes": ["The remaining notes are on the crystal's structure and ground state.", "The magnetic order is undecided, since a rougher run with opposed spins, which are slight within the atomic spheres, ended near or below parallel spins and wasn't followed up. DFT often gives a metal weak moments that the real one lacks, so this one's may not be real."]}, "run_times": {"this_property": ["Our DFT code, r²SCAN single point with Bader charges (18 atoms, 240 k-points, spin-polarised): 1.7 min on 16 vCPUs (AMD EPYC)."]}}